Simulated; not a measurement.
{"formula": "In2Ga3Sn2", "space_group": "P-1", "property": "orbital make-up of the electronic states", "method": {"name": "r²SCAN, with Löwdin's projections of the states", "program": "our DFT code", "known_error": "In our tests on 61 crystals, our DFT code and VASP agreed within 0.05 eV on a centre and 1 point on a share nine times in ten, but another choice of orbitals often changes a share by 10 to 60% of itself, and typically moves a centre by 0.1 eV, or by 0.3 for an early metal's d and 0.7 for a metal's p."}, "notes": ["Our DFT code projects the states on free atoms' orbitals, made orthogonal by Löwdin's method, and our own script averages over energy, so counts and shares are approximate.", "A shell's centre is the mean energy of the middle 80% of its filled states, over all its element's atoms, and its marks are the means around their 10% and 90% points. Its count includes its share of the bonds, so a formally empty shell has one too.", "Energies are from the Fermi level, and states are counted down to −17 eV. A shell may have gaps between its marks, so its centre is a mean and needn't be a level. Weight in a distant band can pull a mark far out, and the centre too.", "Densities of states are of both spins, and are converged to about 5%, except beside narrow peaks and in dips. Those at the Fermi level are averaged over about 0.1 eV, so beside a steep edge they take in its tail.", "The rest of the states lies in shells that aren't named, such as most elements' outer s, or in no orbital, as between the atoms.", "These states are calculated without spin–orbit coupling, which would split In 5p and Sn 5p.", "The remaining notes are on the crystal's structure and ground state.", "r²SCAN puts grey tin, the reference for Sn, about 0.1 eV per atom too far below white tin, the metal (against the real difference in Mehl et al., arXiv:2010.07168). So a metal's formation energy can be about 0.1 eV too high for each Sn atom, as our fit to measured intermetallics also finds, with a wide scatter. That changes its energy above the hull only where elemental Sn is a competing phase."], "caution": "The crystal's structure or ground state is in some doubt; see the notes after the results.", "structure": {"cell": {"a": 4.631, "b": 6.51, "c": 6.024, "alpha": 93.82, "beta": 92.14, "gamma": 109.33}, "sites": [["In", "2i", 0.4659, 0.9292, 0.7234], ["Ga", "1a", 0, 0, 0], ["Ga", "2i", 0.1408, 0.3776, 0.2486], ["Sn", "2i", 0.2471, 0.3698, 0.7271]], "relaxed_in": "r²SCAN", "starting_structure": "a calculated one from the Alexandria database"}, "values": {"filled_shells": {"In 5s": {"electrons_per_atom": 1.2, "centre_eV": -4.98, "lower_mark_eV": -8.9, "upper_mark_eV": -1.3}, "In 5p": {"electrons_per_atom": 1.7, "centre_eV": -3.78, "lower_mark_eV": -9.1, "upper_mark_eV": -0.7}, "Ga 4s": {"electrons_per_atom": 1.2, "centre_eV": -6.23, "lower_mark_eV": -9.9, "upper_mark_eV": -1.9}, "Ga 4p": {"electrons_per_atom": 2.1, "centre_eV": -3.81, "lower_mark_eV": -8.5, "upper_mark_eV": -0.7}, "Sn 5s": {"electrons_per_atom": 1.4, "centre_eV": -6.76, "lower_mark_eV": -9.9, "upper_mark_eV": -2.1}, "Sn 5p": {"electrons_per_atom": 2.3, "centre_eV": -2.95, "lower_mark_eV": -7.6, "upper_mark_eV": -0.6}}, "states_at_the_fermi_level_per_eV_per_atom": 0.34, "mean_states_per_eV_per_atom_in_ranges_from_the_fermi_level": {"−1.5 to 0 eV": 0.43, "−0.3 to 0 eV": 0.35, "0 to 0.3 eV": 0.35, "0 to 1.5 eV": 0.42}, "shares_at_the_fermi_level_percent": {"Sn 5p": 31, "Ga 4p": 27, "In 5p": 19, "In 5s": 8, "Ga 4s": 7, "Sn 5s": 5, "the rest": 2}, "states_at_the_fermi_level_per_eV_per_atom_of_its_element": {"In 5s": 0.096, "In 5p": 0.22, "Ga 4s": 0.059, "Ga 4p": 0.22, "Sn 5s": 0.061, "Sn 5p": 0.37}}, "ground_state": {"method": "r²SCAN", "program": "our DFT code", "energy_above_hull_meV_per_atom": 86, "magnetic_order": "none"}, "notes_on_the_results": {"notes": ["Within 1.5 eV of the Fermi level the density of states, per eV and atom and averaged over about 0.1 eV, is highest (0.49) at −1.25 eV. Within 1.5 eV of the Fermi level it is lowest (0.34) at +0.05 eV.", "The remaining notes are on the crystal's structure and ground state.", "The crystal's relaxation moved far from the starting structure."]}, "run_times": {"this_property": ["Our DFT code, r²SCAN single point with density of states (7 atoms, 288 k-points, 1,815-point k-mesh for the density of states): 47 s on 16 vCPUs (AMD EPYC)."]}}